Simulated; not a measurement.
{"property": "hyperfine couplings of a paramagnetic defect, as ESR and ENDOR would see them", "host": "β-Ga₂O₃", "formula": "Ga2O3", "defect": "Al on a site of Ga next to Fe on a site of Ga", "symbol": "Al_Ga–Fe_Ga", "charge": 1, "spin_S": "2", "lies_on": "site 2 of Ga's 2 kinds (6 O at a mean 2.00 Å in the crystal) and site 2 of Ga's 2 kinds (6 O at a mean 2.00 Å in the crystal)", "method": "Every coupling is calculated by DFT, and not measured, in the plane-wave PAW program VASP 6.6.1 (a patched build), with the tensors as in Szász, Hornos, Marsman and Gali (Phys. Rev. B 88, 075202). Each is under its method's name: the screened hybrid HSE06; DD-PBE0, an unscreened hybrid with a share of 1/ε∞ = 0.265 of exact exchange (with ε∞ from r²SCAN in our DFT code); the meta-GGA r²SCAN; or the GGA PBEsol. With less exact exchange a trapped carrier tends to spread further. The cell has 170 sites, on r²SCAN's lattice from our DFT code, with the Γ point alone, a cutoff of 405 eV and the PAW files Al_GW, Fe_pv, Ga_d_GW and O. The starting structure and the spin came from an earlier search over sites, shapes and spins, in r²SCAN and HSE06 in our DFT code. HSE06 relaxed it at that spin, aiming at forces under 0.05 eV/Å. Each method was then made self-consistent at that one structure and spin, from HSE06's orbitals. The contact term includes VASP's perturbative term for the core's polarisation at Fe and O, which VASP finds with a GGA's potential in every method. It leaves out the frozen core's polarisation at Al and Ga. No zero-field splitting is given, since this method can't give one for spins on heavier atoms or on separate anions. The calculation is scalar-relativistic, with no spin–orbit coupling, and so has no g shift and no orbital term. It has no vibrations either. Nuclear spins, moments and abundances are from EasySpin's table, after Stone (IAEA INDC(NDS)-0658 and 0650).", "lab_check": "For transition-metal guests' own nuclei, the method missed its check against 28 measured couplings: HSE06's median error in a coupling's size was 39%, with 8 within 30%. DD-PBE0's was 39%, r²SCAN's 51% and PBEsol's 48%. Even the 16 d³ and d⁵ ions of V to Fe, which have little orbital moment, were all too small in size in HSE06, by 30 to 57%. The 5 d⁷ and d⁸ ions of Co, Ni and Cu, whose orbital term is left out, were all too large, by 15 to 216%. For nuclei other than transition-metal guests' own, the method passed its check against 73 measured couplings of 45 centres: HSE06's median error in a coupling's size was 7%, with 65 within 30%. DD-PBE0's was 7%, r²SCAN's 10% and PBEsol's 19%. HSE06's median error in 16 measured quadrupole couplings' sizes was 8%, and 58 of 71 centres had the point group of their source's model. Signs weren't checked, and many of the measured values were read from abstracts or from others' tables. Another 8 measured centres have no finished calculation.", "known_error": "In tests in HSE06 on a few centres, the largest coupling of the atom with the most spin changed by up to 7% in a cell twice as large (5 centres, in SiC, AlN, Si₃N₄ and HfO₂), by up to 3% with a higher cutoff and finer grids (9 centres), and by under 1% when relaxed further (10). In the first two of those tests, weaker couplings changed by up to 11% and 6%. All of those were at the Γ point. For five more centres in smaller cells of InGaZnO₄, In₂O₃ and ZnO, three of them at a mean-value point, the higher cutoff and finer grids changed none by over 4%. In narrower gaps the spin reaches further, and the errors are larger: for Se⁺ in Si, in PBEsol, 512 sites on a mesh changed the nearest Si's coupling by about 20%, and a weaker one by over a factor of two. Each PAW file was tested on a few small radicals or free ions, against all-electron X2C in PySCF in the same functional, with the coupling's operator by our own code. Each isotope below has VASP's error in a for the worst test with s-like spin, and for the worst with pure p or d spin, whose a comes from polarisation alone, where there was such a test. Those errors are percentages of the all-electron HSE06 value, and a positive one lies on the side away from zero. With p or d spin, much of r²SCAN's and PBEsol's difference from HSE06 in a is this error in the core's treatment, so b and the atoms' spins compare the functionals more fairly. The field gradients weren't tested in that way. Quadrupole couplings of B, Zn, Ga, Ge and In may be somewhat off. Searching 61 defects again, with three times the random moves, found a lower state at 7 of their 183 stable charges (4%).", "definitions": "Couplings are for H = S·A·I, with the state's whole spin S, and include the sign of the isotope's magnetic moment. The isotropic part a is the contact term. The axial part b is half of the dipolar principal value of largest size, so an axial tensor has a + 2b along its axis and a − b across it. At g = 2, 28.0 MHz splits a line by 1 mT. Vzz is the electric field gradient's principal value of largest size, and η is |Vxx − Vyy|/|Vzz|. In the methods other than HSE06, b and Vzz are from the principal values whose axes lie nearest to HSE06's. An atom's spin is the net spin, in electrons, of all the space that is nearer to it than to any other atom, so a vacancy's is shared among its neighbours. The parts by angular momentum are those within its PAW sphere, which misses much of a diffuse orbital and can take in some of a neighbour's. Places are in Å from the defect's middle. They and the axes are in the Cartesian frame of the primitive cell below. A small v is a vacancy.", "notes": ["Another state, with S = 1, was relaxed too, and in HSE06 lies 0.04 eV above this one, which is too close to tell which is the ground state.", "Spin lies in the d shell of Fe. Except in high-spin d⁵ and octahedral d³, the missing orbital term can change its couplings by up to a factor of three, or even their sign.", "The quadrupole coupling of Al may be somewhat too small, through its PAW file."], "structure_in_HSE06": {"in_words": "One Al lies on a 6-fold site of Ga, with 6 O at 1.87 to 1.99 Å. One Fe lies on a 6-fold site of Ga, with 6 O at 1.86 to 2.18 Å. Those two atoms are 3.07 Å apart.", "atoms_as_element_x_y_z_spin": ["Al -0.01 1.53 0.05 0.00", "Fe 0.01 -1.53 -0.05 3.64", "O 0.28 -0.04 -1.13 0.04", "O -1.82 -1.53 -0.36 0.04", "O -1.84 1.50 -0.34 0.00", "O 0.32 2.94 -1.15 0.00", "O 1.81 -1.51 0.55 -0.05", "O 1.84 1.50 0.61 0.00", "O -0.17 2.98 1.36 0.00", "O 0.35 -3.07 -1.23 0.18", "O -0.17 0.09 1.39 0.09", "O -0.16 -2.95 1.32 -0.01"]}, "spin_on_all_atoms_by_element": {"HSE06": {"Al": 0.0, "Fe": 3.65, "Ga": 0.03, "O": 0.32}, "DD-PBE0": {"Al": 0.0, "Fe": 3.67, "Ga": 0.03, "O": 0.3}, "r²SCAN": {"Al": 0.0, "Fe": 3.45, "Ga": 0.04, "O": 0.51}, "PBEsol": {"Al": 0.0, "Fe": 3.2, "Ga": 0.05, "O": 0.74}}, "isotopes": {"⁵⁷Fe": {"I": "1/2", "γ/2π_MHz/T": 1.379, "natural_abundance_percent": 2.119, "tests_on_radicals": {"with pure d spin": {"all_electron_a_in_HSE06_MHz": -40.0, "VASP's_error_percent": {"HSE06": -3, "r²SCAN": 23, "PBEsol": 2}}}}, "²⁷Al": {"I": "5/2", "γ/2π_MHz/T": 11.103, "Q_barn": 0.1466, "natural_abundance_percent": 100.0, "tests_on_radicals": {"with s-like spin": {"all_electron_a_in_HSE06_MHz": 640, "VASP's_error_percent": {"HSE06": -1, "r²SCAN": -5, "PBEsol": 0}}, "with pure p spin": {"all_electron_a_in_HSE06_MHz": -118, "VASP's_error_percent": {"HSE06": 4, "r²SCAN": 11, "PBEsol": -4}}, "VASP's_error_in_b_in_HSE06_percent": 0}}, "¹⁷O": {"I": "5/2", "γ/2π_MHz/T": -5.774, "Q_barn": -0.0256, "natural_abundance_percent": 0.038, "tests_on_radicals": {"with s-like spin": {"all_electron_a_in_HSE06_MHz": -275, "VASP's_error_percent": {"HSE06": 3, "r²SCAN": 15, "PBEsol": 6}}, "with pure p spin": {"all_electron_a_in_HSE06_MHz": -58.8, "VASP's_error_percent": {"HSE06": 5, "r²SCAN": 69, "PBEsol": 19}}, "VASP's_error_in_b_in_HSE06_percent": 2}}, "⁶⁹Ga": {"I": "3/2", "γ/2π_MHz/T": 10.248, "Q_barn": 0.171, "natural_abundance_percent": 60.108, "tests_on_radicals": {"with s-like spin": {"all_electron_a_in_HSE06_MHz": 1783, "VASP's_error_percent": {"HSE06": -1, "r²SCAN": -3, "PBEsol": 0}}, "with pure p spin": {"all_electron_a_in_HSE06_MHz": -310, "VASP's_error_percent": {"HSE06": 22, "r²SCAN": 31, "PBEsol": 5}}, "VASP's_error_in_b_in_HSE06_percent": -2}}}, "about_the_shells": "No symmetry was imposed on the runs. The approximate point group has those of the crystal's operations that keep the nearby atoms within 0.07 Å (0.2 Å in a flexible network, if its bonds match), and the main spins and their couplings within 15%, in HSE06 or on a mesh if one was run. Spins and tensors are averaged over it, since the supercell and its k-point often have less symmetry than the defect. Where they split like nuclei by more than that, the group found is too low. A shell is the nuclei of one element that lie about as far from the defect's middle and whose principal values match within about 5% of the largest, by symmetry or by chance. Its values are their mean, and its place, neighbours and axis are those of one of them. Only the defect's own atoms, those with the most spin and the most strongly coupled are given, and none that lies nearly as close to the defect's image in the next cell. The values are for one frozen structure, whose spin can be gathered on fewer atoms than ESR finds. A real centre that hops or tunnels between like distortions shows their average, and one on another of the host's sites may differ.", "approximate_point_group": "C1", "shells": [{"nucleus": "⁵⁷Fe", "count": 1, "role": "the defect's own and the one with the most spin in HSE06", "place_Å": "0.01 -1.53 -0.05", "neighbours": "6 O at 1.86 to 2.18 Å", "spin_on_each_atom": {"HSE06": 3.645, "DD-PBE0": 3.665, "r²SCAN": 3.447, "PBEsol": 3.201}, "spin_in_its_sphere_in_HSE06": {"s": 0.018, "p": 0.028, "d": 3.573}, "isotropic_a_MHz": {"HSE06": -16.5, "DD-PBE0": -16.8, "r²SCAN": -13.5, "PBEsol": -13.8}, "core's_part_of_a_in_HSE06_MHz": -31.5, "axial_b_MHz": {"HSE06": 3.42, "DD-PBE0": 3.39, "r²SCAN": 3.66, "PBEsol": 4.08}, "principal_values_in_HSE06_MHz": [-21.1, -18.8, -9.69], "axis_of_b_in_HSE06": "-0.18 0.66 0.73"}, {"nucleus": "²⁷Al", "count": 1, "role": "the defect's own", "place_Å": "-0.01 1.53 0.05", "from_the_nearest_atom_with_the_most_spin_Å": 3.07, "neighbours": "6 O at 1.87 to 1.99 Å", "spin_on_each_atom": {"HSE06": 0.003, "DD-PBE0": 0.003, "r²SCAN": 0.003, "PBEsol": 0.004}, "spin_in_its_sphere_in_HSE06": {"s": 0.001, "p": 0.001}, "isotropic_a_MHz": {"HSE06": 1.63, "DD-PBE0": 1.64, "r²SCAN": 1.54, "PBEsol": 1.83}, "axial_b_MHz": {"HSE06": 0.77, "DD-PBE0": 0.77, "r²SCAN": 0.77, "PBEsol": 0.79}, "principal_values_in_HSE06_MHz": [3.17, 0.97, 0.75], "axis_of_b_in_HSE06": "-0.02 1.00 0.08", "quadrupole_coupling_eQVzz/h_MHz": {"HSE06": 5.27, "DD-PBE0": 5.28, "r²SCAN": 4.97, "PBEsol": 5.04}, "η_in_HSE06": 0.31}, {"nucleus": "¹⁷O", "count": 1, "place_Å": "0.35 -3.07 -1.23", "from_the_nearest_atom_with_the_most_spin_Å": 1.97, "neighbours": "2 Ga at 1.84 to 1.94 Å and 1 Fe at 1.97 Å", "spin_on_each_atom": {"HSE06": 0.181, "DD-PBE0": 0.179, "r²SCAN": 0.202, "PBEsol": 0.222}, "spin_in_its_sphere_in_HSE06": {"s": 0.01, "p": 0.148}, "isotropic_a_MHz": {"HSE06": -20.4, "DD-PBE0": -20.5, "r²SCAN": -23.4, "PBEsol": -19.7}, "core's_part_of_a_in_HSE06_MHz": 6.12, "axial_b_MHz": {"HSE06": -4.32, "DD-PBE0": -4.35, "r²SCAN": -4.04, "PBEsol": -3.21}, "principal_values_in_HSE06_MHz": [-29.1, -18.3, -13.9], "axis_of_b_in_HSE06": "-0.28 0.81 0.52", "quadrupole_coupling_eQVzz/h_MHz": {"HSE06": 4.62, "DD-PBE0": 4.63, "r²SCAN": 4.26, "PBEsol": 3.96}, "η_in_HSE06": 0.46}, {"nucleus": "¹⁷O", "count": 1, "place_Å": "-0.17 0.09 1.39", "from_the_nearest_atom_with_the_most_spin_Å": 2.18, "neighbours": "2 Ga at 1.87 to 1.99 Å, 1 Al at 1.97 Å and 1 Fe at 2.18 Å", "spin_on_each_atom": {"HSE06": 0.086, "DD-PBE0": 0.086, "r²SCAN": 0.094, "PBEsol": 0.098}, "spin_in_its_sphere_in_HSE06": {"s": 0.006, "p": 0.073}, "isotropic_a_MHz": {"HSE06": -12.1, "DD-PBE0": -12.1, "r²SCAN": -13.7, "PBEsol": -12.1}, "core's_part_of_a_in_HSE06_MHz": 2.99, "axial_b_MHz": {"HSE06": -4.09, "DD-PBE0": -4.08, "r²SCAN": -4.25, "PBEsol": -4.05}, "principal_values_in_HSE06_MHz": [-20.3, -8.0, -7.95], "axis_of_b_in_HSE06": "0.01 0.80 0.60", "quadrupole_coupling_eQVzz/h_MHz": {"HSE06": -2.44, "DD-PBE0": -2.44, "r²SCAN": -2.37, "PBEsol": -2.46}, "η_in_HSE06": 0.35}, {"nucleus": "¹⁷O", "count": 1, "place_Å": "0.28 -0.04 -1.13", "from_the_nearest_atom_with_the_most_spin_Å": 1.86, "neighbours": "1 Fe at 1.86 Å, 1 Ga at 1.90 Å and 1 Al at 1.99 Å", "spin_on_each_atom": {"HSE06": 0.045, "DD-PBE0": 0.039, "r²SCAN": 0.097, "PBEsol": 0.151}, "spin_in_its_sphere_in_HSE06": {"s": 0.003, "p": 0.029}, "isotropic_a_MHz": {"HSE06": -7.69, "DD-PBE0": -7.69, "r²SCAN": -9.95, "PBEsol": -7.42}, "core's_part_of_a_in_HSE06_MHz": 1.4, "axial_b_MHz": {"HSE06": 3.43, "DD-PBE0": 3.5, "r²SCAN": 2.67, "PBEsol": 2.64}, "principal_values_in_HSE06_MHz": [-13.8, -8.41, -0.84], "axis_of_b_in_HSE06": "0.16 0.89 -0.43", "quadrupole_coupling_eQVzz/h_MHz": {"HSE06": 5.78, "DD-PBE0": 5.83, "r²SCAN": 5.11, "PBEsol": 4.44}, "η_in_HSE06": 0.92}, {"nucleus": "¹⁷O", "count": 1, "place_Å": "-1.82 -1.53 -0.36", "from_the_nearest_atom_with_the_most_spin_Å": 1.86, "neighbours": "1 Fe at 1.86 Å and 2 Ga at 1.88 to 1.89 Å", "spin_on_each_atom": {"HSE06": 0.044, "DD-PBE0": 0.042, "r²SCAN": 0.072, "PBEsol": 0.107}, "spin_in_its_sphere_in_HSE06": {"s": 0.003, "p": 0.03}, "isotropic_a_MHz": {"HSE06": -6.39, "DD-PBE0": -6.38, "r²SCAN": -7.67, "PBEsol": -5.12}, "core's_part_of_a_in_HSE06_MHz": 1.4, "axial_b_MHz": {"HSE06": -2.94, "DD-PBE0": -2.9, "r²SCAN": -3.31, "PBEsol": -3.91}, "principal_values_in_HSE06_MHz": [-12.3, -5.63, -1.26], "axis_of_b_in_HSE06": "0.02 0.04 1.00", "quadrupole_coupling_eQVzz/h_MHz": {"HSE06": 6.79, "DD-PBE0": 6.81, "r²SCAN": 6.29, "PBEsol": 5.79}, "η_in_HSE06": 0.58}, {"nucleus": "⁶⁹Ga", "count": 1, "place_Å": "-0.11 -0.03 -2.98", "from_the_nearest_atom_with_the_most_spin_Å": 3.29, "neighbours": "4 O at 1.82 to 1.90 Å", "spin_on_each_atom": {"HSE06": 0.005, "DD-PBE0": 0.005, "r²SCAN": 0.006, "PBEsol": 0.007}, "spin_in_its_sphere_in_HSE06": {"s": 0.002, "p": 0.003, "d": 0.001}, "isotropic_a_MHz": {"HSE06": 7.82, "DD-PBE0": 7.84, "r²SCAN": 7.61, "PBEsol": 7.54}, "axial_b_MHz": {"HSE06": 0.83, "DD-PBE0": 0.82, "r²SCAN": 0.96, "PBEsol": 1.16}, "principal_values_in_HSE06_MHz": [9.48, 7.09, 6.89], "axis_of_b_in_HSE06": "0.12 -0.23 0.97", "quadrupole_coupling_eQVzz/h_MHz": {"HSE06": 21.0, "DD-PBE0": 21.1, "r²SCAN": 20.3, "PBEsol": 20.3}, "η_in_HSE06": 0.26}, {"nucleus": "¹⁷O", "count": 1, "place_Å": "1.81 -1.51 0.55", "from_the_nearest_atom_with_the_most_spin_Å": 1.89, "neighbours": "1 Fe at 1.89 Å and 3 Ga at 1.91 to 2.18 Å", "spin_on_each_atom": {"HSE06": -0.049, "DD-PBE0": -0.053, "r²SCAN": -0.016, "PBEsol": 0.011}, "spin_in_its_sphere_in_HSE06": {"s": 0.001, "p": -0.05}, "isotropic_a_MHz": {"HSE06": -3.85, "DD-PBE0": -3.84, "r²SCAN": -4.16, "PBEsol": -3.44}, "core's_part_of_a_in_HSE06_MHz": -1.98, "axial_b_MHz": {"HSE06": 3.63, "DD-PBE0": 3.75, "r²SCAN": 2.65, "PBEsol": 2.02}, "principal_values_in_HSE06_MHz": [-7.92, -7.03, 3.42], "axis_of_b_in_HSE06": "0.83 -0.03 0.56", "quadrupole_coupling_eQVzz/h_MHz": {"HSE06": -4.41, "DD-PBE0": -4.47, "r²SCAN": -3.88, "PBEsol": -3.41}, "η_in_HSE06": 0.8}], "agreement_between_methods": {"about": "Each is against HSE06. The overlap is 1 − Σ|s − s′|/Σ(|s| + |s′|) over all atoms, and is 1 where their spins are the same. The counts and the mean are over the shells above that have a principal value of 5 MHz or more in HSE06, and the mean is of the changes' sizes, in the principal value whose axis lies nearest to that of HSE06's largest. DD-PBE0 has nearly HSE06's share of exact exchange in this host, so their agreement is little test.", "DD-PBE0": {"overlap_of_the_atoms'_spins": 1.0, "shells_with_the_same_sign_of_a": "7 of 7", "same_strongest_shell": true, "mean_change_in_the_largest_principal_value_percent": 1}, "r²SCAN": {"overlap_of_the_atoms'_spins": 0.95, "shells_with_the_same_sign_of_a": "7 of 7", "same_strongest_shell": true, "mean_change_in_the_largest_principal_value_percent": 10}, "PBEsol": {"overlap_of_the_atoms'_spins": 0.89, "shells_with_the_same_sign_of_a": "7 of 7", "same_strongest_shell": true, "mean_change_in_the_largest_principal_value_percent": 7}}, "host_crystal": {"space_group": "C2/m", "primitive_cell_Å": ["0.0000 3.0398 0.0000", "-1.3888 0.0000 5.6410", "6.1283 -1.5199 0.0022"], "supercell_matrix": [[-2, -2, -1], [-4, 1, 0], [1, -1, -2]], "nearest_image_Å": 12.6}, "run_times": ["a rough start in PBEsol or PBEsol+U, an HSE06 relaxation, and the couplings in HSE06 and then in the three other methods, in VASP (170 atoms): 13,396 s on 32 vCPUs (Intel Xeon).", "a rough start in PBEsol or PBEsol+U and an HSE06 relaxation of the other state, in VASP (170 atoms): 6,461 s on 32 vCPUs (AMD EPYC)."]}